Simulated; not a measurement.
{"formula": "Hf2ZrIr", "space_group": "Cmcm", "property": "electric field gradients and quadrupole couplings", "method": {"name": "r²SCAN", "program": "dft", "known_error": "These runs use's own PAW data, which differ from the ground state's."}, "notes": ["The gradients are for atoms at rest. Vzz is the tensor's principal value of largest size. A coupling is the size of eQVzz/h, for the isotope's tabulated quadrupole moment Q (Stone, IAEA, INDC(NDS)-0833, 2021).", "Spin–orbit coupling is left out, which can move the gradients at and beside Hf and Ir. In our tests it moved some heavy elements' by next to nothing, and Bi's in Bi₂Se₃ by over half."], "caution": "Some of these results are doubtful; see the notes after them.", "structure": {"cell": {"a": 3.445, "b": 11.319, "c": 8.524}, "sites": [["Hf", "8f", 0, 0.1352, 0.0538], ["Zr", "4c", 0, 0.4397, 0.25], ["Ir", "4c", 0, 0.7339, 0.25]], "relaxed_in": "r²SCAN", "starting_structure": "a calculated one from the Alexandria database"}, "values": {"sites": {"Hf": {"Vzz_1e21_V_per_m2": -4.16, "asymmetry": 0.86, "isotope": "177Hf", "quadrupole_coupling_size_MHz": 339, "highest_NQR_line_MHz": 66.8}, "Zr": {"Vzz_1e21_V_per_m2": 9.04, "asymmetry": 0.77, "isotope": "91Zr", "quadrupole_coupling_size_MHz": 38.5, "highest_NQR_line_MHz": 10.6}, "Ir": {"Vzz_1e21_V_per_m2": 36.2, "asymmetry": 0.55, "Vzz_axis": "along a", "isotope": "191Ir", "quadrupole_coupling_size_MHz": 713, "highest_NQR_line_MHz": 374}}}, "ground_state": {"method": "r²SCAN", "program": "dft", "energy_above_hull_meV_per_atom": 80, "magnetic_order": "none"}, "notes_on_the_results": {"notes": ["By Löwdin's projections in the DFT code, Ir's d orbitals hold 7.97 electrons, and dxy + dx²−y² − (dxz + dyz)/2 − dz² is −0.08, with z along the axis of Vzz. These counts move charge from anions to cations, so they compare only between sites with like neighbours, and to about 0.03 electron. A positive imbalance makes Vzz more positive, but uneven p orbitals, which aren't counted, often outweigh it.", "The gradient at Ir is less sure than the known error says.", "At Hf and Zr, a coarser mesh of k-points may change the gradient by up to a quarter, or by 0.04 × 10²¹ V/m² where it is small.", "Where the asymmetry is near 1, Vzz's sign and axis say little."]}, "run_times": {"this_property": ["r²SCAN single point with electric field gradients (8 atoms, 2,430 k-points): 67 s on 16 vCPUs (Intel Xeon).", "r²SCAN single point with electric field gradients on a coarser k-mesh as a check (8 atoms, 1,080 k-points): 62 s on 4 vCPUs (Intel Xeon).", "r²SCAN single point (8 atoms, 576 k-points): 74 s on 4 vCPUs (Intel Xeon).", "Together these used 27 vCPU-minutes."]}}